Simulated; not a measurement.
{"formula": "Pd2Pt2SeS3", "space_group": "P-4m2", "property": "surface energy and work function", "of": {"face": "(1 0 2)", "terminations": ["SeS, with Pd2Pt2 at 0.77 Å beneath it as cut", "S, with S at 0.09 Å and Pd2Pt2 at 0.81 Å beneath it as cut"]}, "method": {"name": "r²SCAN on a slab", "program": "dft", "known_error": "In our r²SCAN tests, work functions were 0.2 eV too low on average and up to 0.7 (37 faces of 16 crystals), and five elements' mean surface energies within 21% of measurement; compounds' are untested."}, "notes": ["The surface stress is rough: in our test on one face of a metal, it went from 0.8 to 1.9 N/m with the mesh and the thickness.", "The cut breaks 4.0 Pt–S (2.32 to 2.33 Å), 2.0 Pd–S (2.34 Å) and 2.0 Pd–Se (2.43 Å) bonds per nm², for the two new faces together.", "The slab's two sides differ, so its energy and stress are their means, and any pair of numbers is in the order of the terminations.", "The slab is bare and stoichiometric. A learned potential (PET-OMat) chose its cut and starting positions, from which r²SCAN relaxed it, with its middle held. A reconstruction may have been missed, and no other thickness was tried.", "The values leave out spin–orbit coupling."], "caution": "Some of these results are doubtful; see the notes after them.", "values": {"mean_surface_energy_J_per_m2": 0.78, "work_function_eV": null, "mean_tensile_surface_stress_averaged_over_directions_N_per_m": 0.4, "outer_atoms_move_out_from_slab_middle_A": [{"Se": 0.0, "S": -0.11}, {"S": -0.1}]}, "structure": {"cell": {"a": 3.531, "c": 12.473}, "sites": [["Pd", "2g", 0, 0.5, 0.1338], ["Pt", "2g", 0, 0.5, 0.6215], ["Se", "1a", 0, 0, 0], ["S", "1d", 0, 0, 0.5], ["S", "2e", 0, 0, 0.2573]], "relaxed_in": "r²SCAN", "starting_structure": "a calculated one, made by putting other elements into a structure from the Materials Project or the Crystallography Open Database and relaxing it with the learned potential PET-OMat", "slab": {"atoms": 32, "thickness_A": 12.3, "surface_cell": {"a": 3.53, "b": 14.33, "gamma": 90.0}}}, "ground_state": {"method": "r²SCAN", "program": "dft", "energy_above_hull_meV_per_atom": 20, "magnetic_order": "none"}, "notes_on_the_results": {"notes": ["The crystal has next to no gap, but the slab has one of 0.27 eV, and its Fermi level is taken at the middle of that. So its levels are unreliable, and aren't given as values.", "The remaining notes are on the crystal's structure and ground state.", "The ground state's bands, in r²SCAN, touch or overlap only slightly, and that functional can close a real gap.", "Spin–orbit coupling takes the ground state's density of states at the Fermi level from 0.07 to 0.04 per eV per atom."]}, "run_times": {"this_property": ["The learned potential PET-OMat, first guess at the structure, which DFT may not use (8 atoms): 10 s on 4 vCPUs (AMD EPYC).", "The learned potential PET-OMat, screening and relaxations of candidate slabs, 3 runs (at most 112 atoms): from 32 s (1 face) to 9.9 min (14 faces) on 16 vCPUs (AMD EPYC), summing to 11 min.", "r²SCAN relaxation in a fixed cell, 3 runs (cell with vacuum): from 15 s (16 atoms, 66 k-points, 5 steps) to 74 s (48 atoms, 24 k-points, 6 steps) on 16 vCPUs (AMD EPYC), summing to 2.2 min.", "r²SCAN single point, 5 runs: from 13 s (16 atoms, 128 k-points, cell with vacuum) to 90 s (48 atoms, 44 k-points, cell with vacuum) on 16 vCPUs (AMD EPYC), summing to 3.9 min.", "r²SCAN single point (8 atoms, 1,408 k-points): 94 s on 4 vCPUs (Intel Xeon).", "r²SCAN single point with band energies, 2 runs (cell with vacuum): 3.5 min (48 atoms, 44 k-points, bands at 18 k-points) and 4.7 min (32 atoms, 64 k-points, bands at 23 k-points) on 16 vCPUs (Intel Xeon).", "Together these used 6.9 vCPU-hours.", "These runs were for 3 cuts of its faces together."]}}